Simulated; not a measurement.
{"formula": "Sr3Ga2As4", "space_group": "C2/c", "property": "dielectric response", "method": {"name": "r²SCAN perturbation theory for the field, and r²SCAN+rVV10 finite displacements for the vibrations, at 0 K", "program": "dft", "known_error": "In our tests against measurements, in r²SCAN, electronic permittivities of main-group and closed-shell compounds were typically 4% too high (65 crystals), and static ones under 20 were 4% off (85, mostly measured at room temperature)."}, "notes": ["In our tests on crystals that have gaps under 1.5 eV and no Pb or Bi, the electronic permittivity was up to 40% off.", "The indices and the reflectance, at normal incidence, hold well below the gap and above the vibrations, and the polarisability is by Clausius and Mossotti's relation. A single permittivity is a mean over directions, and the single index and the reflectance follow from the mean electronic permittivity. The principal indices are listed lowest first, and the birefringence is their spread.", "Tensors have x along a and y in the plane of a and b, and a Born tensor is that of the atom at its site's listed position, with a row for each direction of the field. An element's sites are numbered in the structure's order.", "The listed frequencies are harmonic, at Γ and transverse, with each degenerate set given once. Stability away from Γ wasn't calculated."], "caution": "Some of these results are doubtful; see the notes after them.", "structure": {"cell": {"a": 13.494, "b": 10.486, "c": 6.786, "beta": 90.34}, "sites": [["Sr", "4e", 0, 0.1003, 0.25], ["Sr", "8f", 0.1231, 0.3727, 0.9656], ["Ga", "8f", 0.2037, 0.1206, 0.583], ["As", "8f", 0.1169, 0.3249, 0.477], ["As", "8f", 0.1563, 0.0848, 0.9282]], "relaxed_in": "r²SCAN+rVV10", "starting_structure": "a calculated one from the Materials Project"}, "values": {"static_permittivity": 17.0, "electronic_permittivity": 9.2, "ionic_permittivity": 7.76, "refractive_index": 3.03, "principal_refractive_indices": [2.912, 3.052, 3.133], "birefringence": 0.221, "reflectance_below_the_gap": 0.254, "electronic_polarisability_Å3_per_formula_unit": 42.0, "static_permittivity_tensor": [[15.6, 0, -0.9], [0, 16.8, 0], [-0.9, 0, 18.5]], "electronic_permittivity_tensor": [[8.59, 0, -0.28], [0, 9.81, 0], [-0.28, 0, 9.21]], "born_charges_e": [{"site": "Sr1", "mean": 2.4, "tensor": [[3.24, 0, 0.15], [0, 1.72, 0], [-0.57, 0, 2.24]]}, {"site": "Sr2", "mean": 2.55, "tensor": [[2.45, 0.31, 0.01], [0.38, 2.98, 0.1], [0.16, 0.31, 2.22]]}, {"site": "Ga", "mean": 2.26, "tensor": [[1.77, 0.19, -0.27], [0.65, 2.8, -0.54], [-0.26, 0.26, 2.2]]}, {"site": "As1", "mean": -3.09, "tensor": [[-3.32, 0.17, -0.11], [-0.07, -3.42, 0.29], [-0.08, 0.24, -2.51]]}, {"site": "As2", "mean": -2.92, "tensor": [[-2.53, 0.15, 0.3], [-0.06, -3.22, 0.1], [0.46, 0.12, -3.02]]}], "infrared_active_frequencies_cm-1": [65, 67, 73, 80, 89, 100, 102, 111, 116, 121, 123, 134, 146, 150, 158, 162, 175, 188, 202, 208, 216, 221, 232, 235], "permittivity_that_each_adds": [0.02, 1.38, 0.09, 0.0, 0.04, 0.03, 0.19, 0.95, 0.58, 0.12, 0.21, 0.14, 0.02, 0.45, 0.3, 1.0, 0.53, 0.07, 0.08, 0.1, 0.39, 0.6, 0.45, 0.02], "other_optical_frequencies_cm-1": [54, 69, 71, 80, 82, 85, 96, 97, 106, 108, 115, 116, 116, 130, 136, 139, 159, 167, 169, 179, 187, 190, 191, 224, 230, 235, 243], "highest_polar_longitudinal_frequency_cm-1": 256}, "ground_state": {"method": "r²SCAN+rVV10", "program": "dft", "energy_above_hull_meV_per_atom": 0, "magnetic_order": "none"}, "notes_on_the_results": {"notes": ["The least direct gap is only 1.18 eV in r²SCAN+rVV10, whose gaps are usually too narrow, so the electronic permittivity and the figures that grow with it may be too large. In our tests r²SCAN's ε∞ was 7% above measurement in GaAs, but 29% in Cu₂O, whose band edge has d states.", "Of the 7.76 that the ions add to the mean permittivity, 1.38 comes from the vibration at 67 cm⁻¹ (kinetic energy 68% Sr, 19% As and 13% Ga), 1.00 from that at 162 cm⁻¹ (62% As and 29% Sr) and 0.95 from that at 111 cm⁻¹ (69% As and 31% Sr). The polar vibrations' mean frequency, weighted by what each adds and taken over inverse squares, is 111 cm⁻¹.", "The lowest optical vibration's kinetic energy is 83% Sr and 13% As, and the highest one's 57% As and 39% Ga.", "The structure's symmetry forbids piezoelectricity.", "The remaining notes are on the crystal's structure and ground state.", "At its size, the gap in r²SCAN+rVV10 is typically 20 to 40% too narrow, by our tests, and can be under half the real one."]}, "run_times": {"this_property": ["r²SCAN+rVV10 finite-difference Γ-point phonons with their ground state (18 atoms, 50 k-points): 15 s on one H100 GPU.", "r²SCAN DFPT permittivity and Born charges with their ground state (18 atoms, 50 k-points, further k-points of its own for the field's response): 2.5 min on 16 vCPUs (AMD EPYC).", "Together these used 39 vCPU-minutes and 15 s of an H100."]}}